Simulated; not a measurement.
{"formula": "La4Pt3Au5", "space_group": "Pm", "property": "electric field gradients and quadrupole couplings", "method": {"name": "r²SCAN", "program": "dft", "known_error": "These runs use's own PAW data, which differ from the ground state's."}, "notes": ["The gradients are for atoms at rest. Vzz is the tensor's principal value of largest size. A coupling is the size of eQVzz/h, for the isotope's tabulated quadrupole moment Q (Stone, IAEA, INDC(NDS)-0833, 2021). A site's number counts its element's sites in the structure's order.", "Spin–orbit coupling is left out, which can move the gradients at and beside Pt and Au. In our tests it moved some heavy elements' by next to nothing, and Bi's in Bi₂Se₃ by over half."], "caution": "Some of these results are doubtful; see the notes after them.", "values": {"sites": {"La1": {"Vzz_1e21_V_per_m2": 5.09, "asymmetry": 0.39, "isotope": "139La", "quadrupole_coupling_size_MHz": 25.4, "highest_NQR_line_MHz": 5.35}, "La2": {"Vzz_1e21_V_per_m2": 3.32, "asymmetry": 0.32, "isotope": "139La", "quadrupole_coupling_size_MHz": 16.5, "highest_NQR_line_MHz": 3.51}, "La3": {"Vzz_1e21_V_per_m2": 4.37, "asymmetry": 0.82, "isotope": "139La", "quadrupole_coupling_size_MHz": 21.8, "highest_NQR_line_MHz": 4.33}, "La4": {"Vzz_1e21_V_per_m2": -4.71, "asymmetry": 0.51, "isotope": "139La", "quadrupole_coupling_size_MHz": 23.5, "highest_NQR_line_MHz": 4.89}, "Pt1": {"Vzz_1e21_V_per_m2": -25.4, "asymmetry": 0.95}, "Pt2": {"Vzz_1e21_V_per_m2": -27.2, "asymmetry": 0.93}, "Pt3": {"Vzz_1e21_V_per_m2": -28.1, "asymmetry": 0.82}, "Au1": {"Vzz_1e21_V_per_m2": -11.9, "asymmetry": 0.4, "Vzz_axis": "along c", "isotope": "197Au", "quadrupole_coupling_size_MHz": 157, "highest_NQR_line_MHz": 80.7}, "Au2": {"Vzz_1e21_V_per_m2": -13.6, "asymmetry": 0.3, "Vzz_axis": "along c (towards a neighbouring Pt)", "isotope": "197Au", "quadrupole_coupling_size_MHz": 180, "highest_NQR_line_MHz": 91.1}, "Au3": {"Vzz_1e21_V_per_m2": -14.7, "asymmetry": 0.48, "Vzz_axis": "along c", "isotope": "197Au", "quadrupole_coupling_size_MHz": 195, "highest_NQR_line_MHz": 101}, "Au4": {"Vzz_1e21_V_per_m2": -7.51, "asymmetry": 0.5, "Vzz_axis": "at 20° to its shortest bond (to Au)", "isotope": "197Au", "quadrupole_coupling_size_MHz": 99.3, "highest_NQR_line_MHz": 51.6}, "Au5": {"Vzz_1e21_V_per_m2": 24.7, "asymmetry": 0.88, "Vzz_axis": "at 89° to its shortest bond (to Au)", "isotope": "197Au", "quadrupole_coupling_size_MHz": 327, "highest_NQR_line_MHz": 184}}}, "structure": {"cell": {"a": 7.454, "b": 4.183, "c": 8.835, "beta": 89.83}, "sites": [["La", "1a", 0, 0, 0], ["La", "1a", 0.483, 0, 0.8805], ["La", "1b", 0.1122, 0.5, 0.3816], ["La", "1b", 0.6076, 0.5, 0.48], ["Pt", "1a", 0.3244, 0, 0.5604], ["Pt", "1a", 0.8238, 0, 0.3073], ["Pt", "1b", 0.2823, 0.5, 0.0621], ["Au", "1a", 0.4196, 0, 0.2479], ["Au", "1a", 0.9233, 0, 0.6181], ["Au", "1b", 0.1877, 0.5, 0.7503], ["Au", "1b", 0.6848, 0.5, 0.1164], ["Au", "1b", 0.7865, 0.5, 0.8022]], "relaxed_in": "r²SCAN", "starting_structure": "a guess, made by putting other elements into another crystal's structure, and relaxing or resizing it with learned potentials"}, "ground_state": {"method": "r²SCAN", "program": "dft", "energy_above_hull_meV_per_atom": 1, "magnetic_order": "none"}, "notes_on_the_results": {"notes": ["By Löwdin's projections in the DFT code, Au2's d orbitals hold 9.69 electrons, and dxy + dx²−y² − (dxz + dyz)/2 − dz² is +0.01, with z along the axis of Vzz; Au3's d orbitals hold 9.67 electrons, and dxy + dx²−y² − (dxz + dyz)/2 − dz² is +0.01, with z along the axis of Vzz; Au5's d orbitals hold 9.63 electrons, and dxy + dx²−y² − (dxz + dyz)/2 − dz² is +0.02, with z along the axis of Vzz. These counts move charge from anions to cations, so they compare only between sites with like neighbours, and to about 0.03 electron. A positive imbalance makes Vzz more positive, but uneven p orbitals, which aren't counted, often outweigh it.", "The gradient at Pt1, Pt2 and Pt3 is what is left of large parts that cancel.", "The gradient at Au1, Au2, Au3, Au4 and Au5 is less sure than the known error says. Those of linear gold(I) were 11 to 38% too small, and those of square-planar gold(III) up to 1.9 mm/s off, most of all where the measured one is near zero.", "At La1, La2, La3, La4, Pt1, Pt2 and Pt3, a coarser mesh of k-points may change the gradient by up to a quarter, or by 0.04 × 10²¹ V/m² where it is small.", "We haven't compared a gradient at Pt1, Pt2 and Pt3 with measurement, so the known error doesn't cover it.", "Where the asymmetry is near 1, Vzz's sign and axis say little."]}, "run_times": {"this_property": ["r²SCAN single point with electric field gradients (12 atoms, 660 k-points): 2.0 min on 16 vCPUs (Intel Xeon).", "r²SCAN single point with electric field gradients on a coarser k-mesh as a check (12 atoms, 320 k-points): 2.3 min on 4 vCPUs (Intel Xeon).", "r²SCAN single point (12 atoms, 320 k-points): 53 s on 16 vCPUs (AMD EPYC).", "Together these used 55 vCPU-minutes."]}}